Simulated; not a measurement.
{"formula": "Ca3Pt2Ag", "space_group": "Cmmm", "property": "optical response and colour of a metal", "method": {"name": "r²SCAN", "program": "dft", "known_error": "In our tests on 21 metals, its reflectance near 633 nm missed the measured one by 4 percentage points in the median, but by 19 to 28 in copper, TiN and AuAl₂, and in an earlier test by 38 in VN."}, "notes": ["The spectrum is that of independent particles, without local fields or spin–orbit coupling. The free electrons' damping isn't calculated, but taken as 0.1 eV. The transitions between bands are smeared by 0.1 eV, and their lifetimes, which would smooth peaks and dips, are left out.", "A reflectance is a flat surface's at normal incidence, and the colour is that of its mirror reflection in daylight. They and ε are means over polarisations. The film is free-standing and has that mean ε, and the sunlight is AM1.5G. The sphere is far smaller than the wavelength, and a value for a range is a mean over photon energy.", "The lowest plasmon is taken as the first energy at which ε₁ rises through zero with an ε₂ under 2, or under 5 if that zero is sharp. The strongest peak of energy loss can lie far higher. Over 8 eV ε₁ often grazes zero, so the plasmon can be many eV wide, and another zero could have counted. Its energy hasn't been tested against measurement."], "values": {"unscreened_plasma_energy_of_free_electrons_eV": 4.85, "least_unscreened_plasma_energy_over_polarisations_eV": 4.53, "polarisation_of_plasmon_and_onset": "none, as they are those of the mean ε", "lowest_plasmon_eV": 10.03, "interband_onset_eV": null, "reflectance_percent": {"450 nm": 52, "550 nm": 66, "633 nm": 72, "650 nm": 73}, "permittivity_at_633_nm": {"ε1": -13, "ε2": 12}, "interband_ε2": {"0.5 eV": 22, "0.75 eV": 25, "1 eV": 31, "1.25 eV": 34, "1.5 eV": 30, "2 eV": 11, "3 eV": 5.9, "5 eV": 4.1}, "plasmonic_quality_−ε1/ε2_at_633_nm": 1.1, "colour_CIELAB": {"L*": 85, "a*": 1, "b*": 12, "C*": 12}, "sunlight_absorbed_by_an_opaque_piece_percent": 35, "daylight_through_a_10_nm_film_percent": 39, "width_of_hyperbolic_range_eV": 0.0, "absorption_of_a_small_sphere_in_water_um2_per_um3": {"400 to 700 nm": 31, "700 to 1350 nm": 4.3}, "mean_interband_ε2_from_800_to_2500_nm": 29}, "structure": {"cell": {"a": 4.993, "b": 14.95, "c": 3.539}, "sites": [["Ca", "2a", 0, 0, 0], ["Ca", "4i", 0, 0.3237, 0], ["Pt", "4j", 0, 0.1596, 0.5], ["Ag", "2c", 0.5, 0, 0.5]], "relaxed_in": "r²SCAN", "starting_structure": "a calculated one from the Alexandria database"}, "ground_state": {"method": "r²SCAN", "program": "dft", "energy_above_hull_meV_per_atom": 36, "magnetic_order": "none"}, "notes_on_the_results": {"notes": ["The free electrons' plasma energy is 4.85 eV (5.0 along a, 4.5 along b and 5.0 along c). The mean ε₁ first rises through zero at 4.40 eV, but with an ε₂ of 3.8 that is too damped to count as a plasmon. With such a loss a zero counts only if its width is under a fifth of its energy, and this one's width is 4.15 eV. The lowest zero that is sharp, or has little loss, is the plasmon at 10.03 eV.", "Up to 8 eV, the mean ε₂ of the transitions between bands has local peaks of 34 at 1.2 eV and 5.4 at 5.9 eV. It is already over 1 at 0.3 eV, the lowest energy that is looked at, so no onset is given. A clear window, in which it stays under 1 just above the plasmon, is looked for only where the plasmon lies under 5 eV.", "At 633 nm, depending on the polarisation, it reflects 70% along a, 69% along b and 77% along c, a contrast of 7 points by the unrounded values.", "Between 0.5 and 5 eV, a small sphere of it in water absorbs with its most prominent peak at 4.00 eV, where its cross-section for each volume is 71 μm² per μm³ and ε is −1.1 + 4.4i for the polarisation that absorbs most. The sphere's plasmon needs ε₁ near −3.5 and a small ε₂.", "From 0.84 eV to 1.31 eV, ε₁ is negative for one polarisation and positive for another, and that is the widest of several such stretches. But to count as hyperbolic it has to be larger in size than ε₂ in both, and no such range is 0.05 eV wide. Within that stretch it comes nearest at 0.96 eV, where ε is −3.9 + 21i along a, −7.4 + 32i along b and 5.4 + 41i along c."]}, "run_times": {"this_property": ["r²SCAN single point with independent-particle optics (6 atoms, 432 k-points, 216-point k-mesh for the optics, 107 bands, k·p interpolation between the k-points): 53 s on 4 vCPUs (AMD EPYC)."]}}